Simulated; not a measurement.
{"formula": "Zr2CuAu", "space_group": "P4mm", "property": "relaxed structure and formation energy", "method": {"name": "r²SCAN", "program": "our DFT code", "known_error": "On alloys and other crystals with few anions or none in our tests, it missed measured formation enthalpies by 0.05 eV per atom and volumes by 1.5% on average. Its competing phases and elements may have used any of our builds. Put on one zero, their energies agreed within 0.13 meV per atom in nine of ten, but about one magnetic run in fifty ended in another state."}, "notes": ["A learned potential took the relaxation's first steps, and DFT finished it. No distortion of lower symmetry was looked for, except any that an order of spins or orbitals brings, so the crystal may be unstable against one.", "The values with spin–orbit coupling rest on a further run, with no atom moved. All the others leave it out. In our tests on six compounds, our DFT code and VASP differed by 0.01 eV per atom on average in the coupling's effect on the formation energy.", "The hull is built from a list of measured and predicted phases of these elements, in the same method. Most of those were relaxed by a learned potential and then loosely by DFT, which in a few left the potential's cell as it was.", "In our tests the cohesive energies of 22 transition metals missed by 0.4 eV per atom on average, and a compound carries its elements' errors in proportion.", "The states at the Fermi level are averaged over about 0.1 eV.", "A label such as Zr1 counts that element's sites, in the structure's order.", "The formation energy is relative to ω-Zr (lower in r²SCAN than its usual form), fcc Cu and fcc Au.", "Our list of phases has no other structure of this formula, so none was compared."], "values": {"formation_energy_eV_per_atom": -0.363, "energy_above_hull_meV_per_atom": 26, "cohesive_energy_eV_per_atom": 5.04, "band_gap_eV": 0.0, "states_at_fermi_level_per_eV_per_atom": 0.54, "unenhanced_sommerfeld_coefficient_mJ_per_K2_per_mol_of_atoms": 1.28, "density_g_per_cm3": 9.85, "volume_Å3_per_atom": 18.67, "magnetic_order": "none", "formation_energy_with_spin_orbit_eV_per_atom": -0.377, "band_gap_with_spin_orbit_eV": 0.0, "states_at_fermi_level_with_spin_orbit_per_eV_per_atom": 0.54, "dimensions_of_bonding": 3, "is_polar": true, "nearest_neighbours_Å": {"Cu–Au": 2.8, "Zr–Cu": 2.82, "Zr–Au": 2.87}, "neighbours": {"Zr1": "4 Au at 2.87 Å, 2 Cu at 2.97 and 3.41 Å and 8 Zr (4 at 3.12 and 4 at 3.42 Å)", "Zr2": "4 Cu at 2.82 Å, 2 Au at 2.87 and 3.52 Å and 8 Zr (4 at 3.12 and 4 at 3.42 Å)", "Cu": "4 Au at 2.80 Å, 6 Zr (4 at 2.82, 1 at 2.97 and 1 at 3.41 Å) and 4 Cu at 3.42 Å", "Au": "4 Cu at 2.80 Å, 6 Zr (5 at 2.87 and 1 at 3.52 Å) and 4 Au at 3.42 Å"}, "lowest_mixture_of_other_formulas": [{"formula": "Zr7Cu10", "space_group": "Cmce", "share_of_atoms": 0.425, "formation_energy_eV_per_atom": -0.183, "structure_is_from": "the Materials Project"}, {"formula": "ZrAu", "space_group": "P4/nmm", "share_of_atoms": 0.35, "formation_energy_eV_per_atom": -0.599, "structure_is_by_analogy": true}, {"formula": "Zr2Au", "space_group": "I4/mmm", "share_of_atoms": 0.225, "formation_energy_eV_per_atom": -0.452, "structure_is_from": "the Materials Project"}], "energy_above_that_mixture_meV_per_atom": 26}, "structure": {"cell": {"a": 3.421, "c": 6.383}, "sites": [["Zr", "1a", 0, 0, 0], ["Zr", "1b", 0.5, 0.5, 0.308], ["Cu", "1a", 0, 0, 0.5348], ["Au", "1b", 0.5, 0.5, 0.7569]], "relaxed_in": "r²SCAN", "before_relaxation": {"source": "a calculated one from the Open Quantum Materials Database", "space_group": "P4mm", "cell": {"a": 3.43, "c": 6.437}, "sites": [["Zr", "1a", 0, 0, 0], ["Zr", "1b", 0.5, 0.5, 0.3036], ["Cu", "1a", 0, 0, 0.5319], ["Au", "1b", 0.5, 0.5, 0.7545]]}}, "notes_on_the_results": {"notes": ["No lower state came from starting with parallel or opposed spins."]}, "run_times": {"relaxation_and_ground_state": ["The learned potential PET-MAD, first guess at the structure, which DFT may not use (4 atoms): 10 s on 4 vCPUs (AMD EPYC).", "Our DFT code, r²SCAN single point, 11 runs: from 7 s (4 atoms, 432 k-points, light settings) to 40 s (8 atoms, 216 k-points, spin-polarised, light settings) on 4 vCPUs (AMD EPYC), summing to 2.6 min.", "Our DFT code, r²SCAN relaxation (4 atoms, 486 k-points, 5 steps): 13 s on 4 vCPUs (AMD EPYC).", "Our DFT code, r²SCAN relaxation (4 atoms, 2,744 k-points, 5 steps): 13 s on 16 vCPUs (AMD EPYC).", "Our DFT code, r²SCAN single point with band energies (4 atoms, 576 k-points, bands at 270 k-points): 18 s on 4 vCPUs (AMD EPYC).", "Our DFT code, r²SCAN single point with density of states (4 atoms, 1,728 k-points): 16 s on 4 vCPUs (AMD EPYC).", "Our DFT code, r²SCAN+SOC single point with density of states (4 atoms, 1,728 k-points): 17 s on 16 vCPUs (AMD EPYC).", "Together these used 22 vCPU-minutes."]}}